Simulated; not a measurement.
{"formula": "CsK2OsBr8", "space_group": "P2/m", "property": "relaxed structure and formation energy", "method": {"name": "r²SCAN+rVV10", "program": "dft"}, "notes": ["The hull is built from a list of measured and predicted phases of these elements, in the same method. Most of those were relaxed by a learned potential and then loosely by DFT, which in a few left the potential's cell as it was.", "In our tests the cohesive energies of 22 transition metals missed by 0.4 eV per atom on average, and a compound carries its elements' errors in proportion.", "The states at the Fermi level are averaged over about 0.1 eV.", "A label such as Br1 counts that element's sites, in the structure's order.", "The formation energy is relative to bcc Cs, bcc K, hcp Os and solid Br₂.", "Our list of phases has no other structure of this formula, so none was compared.", "Without a U, r²SCAN+rVV10 can turn an insulating oxide or halide with moments into a metal.", "The magnetic orders were compared without spin–orbit coupling, which is strong on Os, and can change which is lowest.", "r²SCAN+rVV10 can give a metal moments that are too large, or that the real one lacks, and can choose the wrong order."], "caution": "Some of these results are doubtful; see the notes after them.", "structure": {"cell": {"a": 5.997, "b": 7.016, "c": 9.397, "beta": 107.36}, "sites": [["Cs", "1a", 0, 0, 0], ["K", "2n", 0.3367, 0.5, 0.6852], ["Os", "1c", 0, 0, 0.5], ["Br", "2m", 0.3513, 0, 0.727], ["Br", "2n", 0.2485, 0.5, 0.0051], ["Br", "4o", 0.1711, 0.2489, 0.3757]], "relaxed_in": "r²SCAN+rVV10", "before_relaxation": {"source": "a calculated one from the Alexandria database", "space_group": "P2/m", "cell": {"a": 6.249, "b": 7.23, "c": 9.784, "beta": 107.26}, "sites": [["Cs", "1a", 0, 0, 0], ["K", "2n", 0.3241, 0.5, 0.6913], ["Os", "1c", 0, 0, 0.5], ["Br", "2m", 0.3363, 0, 0.7181], ["Br", "2n", 0.25, 0.5, 0.0079], ["Br", "4o", 0.1712, 0.2442, 0.3836]]}}, "values": {"formation_energy_eV_per_atom": -1.112, "energy_above_hull_meV_per_atom": 44, "cohesive_energy_eV_per_atom": 3.03, "band_gap_eV": 0.0, "states_at_fermi_level_per_eV_per_atom": 0.13, "unenhanced_sommerfeld_coefficient_mJ_per_K2_per_mol_of_atoms": 0.31, "density_g_per_cm3": 4.58, "volume_Å3_per_atom": 31.45, "magnetic_order": "ferrimagnetic", "kind_of_order_is_decided_in_this_method": false, "net_moment_μB_per_formula_unit": 0.25, "formation_energy_with_spin_orbit_eV_per_atom": -1.117, "band_gap_with_spin_orbit_eV": 0.0, "states_at_fermi_level_with_spin_orbit_per_eV_per_atom": null, "dimensions_of_bonding": 3, "is_polar": false, "nearest_neighbours_Å": {"Os–Br": 2.49, "Br–Br": 2.95, "K–Br": 3.2, "Cs–Br": 3.77}, "neighbours": {"Cs": "12 Br at 3.77 to 3.97 Å [distorted CsBr₁₂ icosahedron]", "K": "10 Br at 3.20 to 3.63 Å", "Os": "6 Br (4 at 2.49 and 2 at 2.51 Å) [OsBr₆ octahedron]", "Br1": "1 Os at 2.51 Å, 2 K at 3.53 Å and 2 Cs at 3.77 and 3.97 Å", "Br2": "2 Br at 2.95 and 3.05 Å, 2 K at 3.20 and 3.22 Å and 2 Cs at 3.81 Å", "Br3": "1 Os at 2.49 Å, 3 K (1 at 3.29, 1 at 3.42 and 1 at 3.63 Å) and 1 Cs at 3.80 Å"}, "lowest_mixture_of_other_formulas": [{"formula": "Cs2OsBr6", "space_group": "I4/mmm", "share_of_atoms": 0.375, "formation_energy_eV_per_atom": -1.138, "structure_is_by_analogy": true}, {"formula": "K2OsBr6", "space_group": "I4/mmm", "share_of_atoms": 0.375, "formation_energy_eV_per_atom": -1.044, "structure_is_from": "the Materials Project"}, {"formula": "KBr3", "space_group": "Pnma", "share_of_atoms": 0.167, "formation_energy_eV_per_atom": -1.036, "structure_is_by_analogy": true}, {"formula": "KBr", "space_group": "Fm-3m", "share_of_atoms": 0.083, "formation_energy_eV_per_atom": -1.979, "structure_is_from": "the Materials Project"}], "energy_above_that_mixture_meV_per_atom": 44}, "notes_on_the_results": {"notes": ["DFT reaches this structure both by itself and after a learned potential has taken the relaxation's first steps. No distortion of lower symmetry was looked for, except any that an order of spins or orbitals brings, so the crystal may be unstable against one.", "The values with spin–orbit coupling rest on a further run, with no atom moved and the spins started along c. All the others leave it out. The states vary steeply with energy near the Fermi level, so their average can be far from the density at that level itself.", "Another order lies about as low in the rougher runs, and the net moment is small, so the kind of order isn't decided.", "With spin–orbit coupling it has no gap, as the last band that the electrons could fill and the next, of both spins together, touch."], "on_the_method": {"known_error": "On compounds with a large volume per atom in our tests, it missed measured formation enthalpies by 0.06 eV per atom and volumes by 1.7% on average. Its competing phases and elements may have used any of our builds. Put on one zero, their energies agreed within 0.13 meV per atom in nine of ten, but about one magnetic run in fifty ended in another state."}}, "run_times": {"relaxation_and_ground_state": ["The learned potential PET-MAD, first guess at the structure, which DFT may not use (12 atoms): 15 s on 4 vCPUs (AMD EPYC).", "r²SCAN+rVV10 single point, 3 runs (12 atoms): from 20 s (48 k-points, light settings) to 43 s (24 k-points, spin-polarised) on 4 vCPUs (Intel Xeon), summing to 1.7 min.", "r²SCAN+rVV10 single point, 14 runs (spin-polarised): from 9 s (12 atoms, 48 k-points, light settings) to 73 s (24 atoms, 120 k-points) on 16 vCPUs (Intel Xeon), summing to 4.9 min.", "r²SCAN+rVV10 relaxation, 5 runs (spin-polarised): from 40 s (12 atoms, 112 k-points, 6 steps) to 3.0 min (24 atoms, 120 k-points, 6 steps) on 16 vCPUs (Intel Xeon), summing to 7.1 min.", "r²SCAN+rVV10 single point with band energies (24 atoms, 120 k-points, bands at 112 k-points, spin-polarised): 3.2 min on 16 vCPUs (Intel Xeon).", "r²SCAN+rVV10 single point with density of states (24 atoms, 24 k-points, 192-point k-mesh for the density of states, spin-polarised): 68 s on 16 vCPUs (Intel Xeon).", "r²SCAN+rVV10+SOC single point with density of states (24 atoms, 24 k-points, 192-point k-mesh for the density of states): 1.9 min on 16 vCPUs (Intel Xeon).", "r²SCAN+rVV10+SOC single point with band energies (24 atoms, 24 k-points, bands at 11 k-points): 77 s on 16 vCPUs (Intel Xeon).", "Together these used 5.3 vCPU-hours."]}}